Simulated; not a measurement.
{"formula": "Ti2N", "space_group": "I4_1/amd", "property": "electric field gradients and quadrupole couplings", "method": {"name": "r²SCAN", "program": "dft", "known_error": "In our tests on 74 crystals, 83 quadrupole couplings of various elements lay typically 10% from the measured ones, and within 25% four times in five, though small ones can be far off."}, "notes": ["The gradients are for atoms at rest. Vzz is the tensor's principal value of largest size. A coupling is the size of eQVzz/h, for the isotope's tabulated quadrupole moment Q (Stone, IAEA, INDC(NDS)-0833, 2021).", "The remaining notes are on the crystal's structure and ground state.", "A real form can lie above another if it is made at high pressure or temperature. DFT can also misrank two forms, as r²SCAN puts rutile above anatase, and hcp Co above bcc."], "caution": "Some of these results are doubtful; see the notes after them.", "structure": {"origin_choice": 2, "cell": {"a": 4.128, "c": 8.857}, "sites": [["Ti", "8e", 0, 0.25, 0.1061], ["N", "4a", 0, 0.75, 0.125]], "relaxed_in": "r²SCAN", "starting_structure": "a measured one from the Crystallography Open Database"}, "values": {"sites": {"Ti": {"Vzz_1e21_V_per_m2": 6.26, "asymmetry": 0.78, "isotope": "49Ti", "quadrupole_coupling_size_MHz": 37.4, "highest_NQR_line_MHz": 7.49}, "N": {"Vzz_1e21_V_per_m2": 0.14, "asymmetry": 0.0, "Vzz_axis": "along c (towards a neighbouring Ti)", "isotope": "14N", "quadrupole_coupling_size_MHz": 0.071, "highest_NQR_line_MHz": 0.053}}}, "ground_state": {"method": "r²SCAN", "program": "dft", "energy_above_hull_meV_per_atom": 16, "magnetic_order": "none"}, "notes_on_the_results": {"notes": ["By Löwdin's projections, N's p orbital along the axis of Vzz holds 1.42 electrons, and the two across it 1.43 each on average. These counts move charge from anions to cations, so they compare only between sites with like neighbours, and to about 0.03 electron. So small an imbalance says little about the gradient.", "At Ti, a coarser mesh of k-points may change the gradient by up to a quarter, or by 0.04 × 10²¹ V/m² where it is small.", "The remaining notes are on the crystal's structure and ground state.", "The crystal lies 16 meV per atom above another structure of this formula, a measured one (COD 1100031) in space group P4_2/mnm."]}, "run_times": {"this_property": ["r²SCAN single point with electric field gradients (6 atoms, 5,488 k-points): 9 s on 16 vCPUs (Intel Xeon).", "r²SCAN single point with electric field gradients (6 atoms, 3,200 k-points): 13 s on 4 vCPUs (AMD EPYC).", "r²SCAN single point (6 atoms, 1,152 k-points): 7 s on 4 vCPUs (AMD EPYC).", "Together these used 3.7 vCPU-minutes."]}}